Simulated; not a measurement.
{"formula": "Sn4Te3Se", "space_group": "Cmmm", "property": "relaxed structure and formation energy", "method": {"name": "r²SCAN+rVV10", "program": "our DFT code", "known_error": "On compounds with a large volume per atom in our tests, it missed measured formation enthalpies by 0.06 eV per atom and volumes by 1.7% on average. Its competing phases and elements may have used one too. Put on one zero, their energies agreed within 0.13 meV per atom in nine of ten, but about one magnetic run in fifty ended in another state."}, "notes": ["A learned potential took the relaxation's first steps, and DFT finished it. No distortion of lower symmetry was looked for, except any that an order of spins or orbitals brings, so the crystal may be unstable against one.", "The values with spin–orbit coupling rest on a further run, with no atom moved. All the others leave it out. In our tests on six compounds, our DFT code and VASP differed by 0.01 eV per atom on average in the coupling's effect on the formation energy.", "The hull is built from a list of measured and predicted phases of these elements, in the same method. Most of those were relaxed by a learned potential and then loosely by DFT, which in a few left the potential's cell as it was.", "A label such as Sn1 counts that element's sites, in the structure's order.", "The formation energy is relative to grey Sn, trigonal Te and trigonal Se."], "caution": "Some of these results are doubtful; see the notes after them.", "values": {"formation_energy_eV_per_atom": -0.309, "energy_above_hull_meV_per_atom": 23, "cohesive_energy_eV_per_atom": 3.32, "band_gap_eV": 0.0, "states_at_fermi_level_per_eV_per_atom": 0.011, "unenhanced_sommerfeld_coefficient_mJ_per_K2_per_mol_of_atoms": 0.03, "density_g_per_cm3": 6.38, "volume_Å3_per_atom": 30.46, "magnetic_order": "none", "formation_energy_with_spin_orbit_eV_per_atom": -0.297, "band_gap_with_spin_orbit_eV": 0.0, "states_at_fermi_level_with_spin_orbit_per_eV_per_atom": 0.016, "dimensions_of_bonding": 3, "is_polar": false, "nearest_neighbours_Å": {"Sn–Se": 3.05, "Sn–Te": 3.12}, "neighbours": {"Sn1": "2 Se at 3.06 Å and 4 Te (2 at 3.12 and 2 at 3.19 Å) [SnSe₂Te₄ octahedron]", "Sn2": "1 Se at 3.05 Å and 5 Te (4 at 3.12 and 1 at 3.20 Å) [SnSeTe₅ octahedron]", "Te1": "6 Sn (4 at 3.19 and 2 at 3.20 Å)", "Te2": "6 Sn at 3.12 Å", "Se": "6 Sn (2 at 3.05 and 4 at 3.06 Å)"}, "lowest_mixture_of_other_formulas": [{"formula": "SnTe", "space_group": "Fm-3m", "share_of_atoms": 0.75, "formation_energy_eV_per_atom": -0.283, "structure_is_from": "the Materials Project"}, {"formula": "SnSe", "space_group": "Pnma", "share_of_atoms": 0.25, "formation_energy_eV_per_atom": -0.478, "structure_is_from": "the Materials Project"}], "energy_above_that_mixture_meV_per_atom": 23}, "structure": {"cell": {"a": 8.828, "b": 12.493, "c": 4.419}, "sites": [["Sn", "4g", 0.239, 0, 0], ["Sn", "4j", 0, 0.2441, 0.5], ["Te", "2c", 0.5, 0, 0.5], ["Te", "4e", 0.25, 0.25, 0], ["Se", "2d", 0, 0, 0.5]], "relaxed_in": "r²SCAN+rVV10", "before_relaxation": {"source": "a calculated one from the Alexandria database", "space_group": "Cmmm", "cell": {"a": 8.944, "b": 12.628, "c": 4.46}, "sites": [["Sn", "4g", 0.2393, 0, 0], ["Sn", "4j", 0, 0.244, 0.5], ["Te", "2c", 0.5, 0, 0.5], ["Te", "4e", 0.25, 0.25, 0], ["Se", "2d", 0, 0, 0.5]]}}, "notes_on_the_results": {"notes": ["The states at the Fermi level are averaged over about 0.1 eV. The mesh of k-points doesn't resolve so few, so they and the Sommerfeld coefficient are only rough.", "Through its 4 Te and 2 Se, Sn1 shares edges with 12 Sn, and corners with 6 Sn (Sn–Se/Te–Sn 180°). Through its 5 Te and 1 Se, Sn2 shares edges with 12 Sn, and corners with 6 Sn (Sn–Se/Te–Sn 180°).", "Another structure of this formula, one from Alexandria in space group P2/c, lies 1 meV per atom below the crystal, which counts as a tie, and has nearly the same volume.", "No moments survive from a start with parallel spins.", "It has no gap, as the valence and conduction bands overlap, by at least 0.17 eV.", "With spin–orbit coupling it has no gap, as the valence and conduction bands overlap by at least 0.11 eV. Without it there is none, as they overlap by at least 0.17 eV. The two overlaps come from different k-points, so a change in them needn't all be the coupling's.", "Its bands, in r²SCAN+rVV10, touch or overlap only slightly, and that functional can close a real gap."]}, "run_times": {"relaxation_and_ground_state": ["The learned potential PET-MAD, first guess at the structure, which DFT may not use (8 atoms): 12 s on 4 vCPUs (AMD EPYC).", "Our DFT code, r²SCAN+rVV10 single point, 3 runs (8 atoms): from 12 s (128 k-points, light settings) to 18 s (128 k-points, spin-polarised, light settings) on 4 vCPUs (AMD EPYC), summing to 44 s.", "Our DFT code, r²SCAN+rVV10 relaxation, 2 runs (8 atoms): 14 s (384 k-points, 4 steps) and 15 s (144 k-points, 6 steps) on 16 vCPUs (AMD EPYC).", "Our DFT code, r²SCAN+rVV10 single point with band energies, 3 runs (8 atoms, 225 k-points): from 7 s (bands at 32 k-points) to 23 s (bands at 519 k-points) on 16 vCPUs (AMD EPYC), summing to 40 s.", "Our DFT code, r²SCAN+rVV10 single point with band energies (8 atoms, 225 k-points, bands at 10 k-points): 15 s on 4 vCPUs (AMD EPYC).", "Our DFT code, r²SCAN+rVV10 single point with density of states (8 atoms, 105 k-points, 840-point k-mesh for the density of states): 13 s on 16 vCPUs (AMD EPYC).", "Our DFT code, r²SCAN+rVV10+SOC single point with density of states (8 atoms, 105 k-points, 840-point k-mesh for the density of states): 98 s on 16 vCPUs (AMD EPYC).", "Our DFT code, r²SCAN+rVV10+SOC single point with band energies (8 atoms, 105 k-points, bands at 12 k-points): 13 s on 16 vCPUs (AMD EPYC).", "Together these used 56 vCPU-minutes."]}}